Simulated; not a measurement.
{"formula": "Ti8ON7", "space_group": "Fm-3m", "property": "phonon-limited electrical resistivity", "method": {"name": "Harmonic phonons and their coupling to the electrons by linear response in r²SCAN, without spin–orbit coupling, and then the Boltzmann equation, whose result our own script scales to the converged plasma energy", "program": "dft", "known_error": "In our tests it gave 0.35 to 1.6 times the measured resistivities of 37 compounds, and typically 0.85 times."}, "notes": ["The resistivity is the ordered model's. Scattering by disorder is left out, and can far outweigh the phonons', so the disordered alloy's may be many times higher.", "The mesh of phonons stands for a supercell 12 Å wide. The electrons' smearing of 0.4 eV, with which the phonons were calculated, can hide a weak charge-density wave. For the sums over the Fermi surface, the phonons and their coupling were interpolated onto a much denser mesh.", "The wire is a square one along an edge of the cubic cell, whose walls scatter every electron diffusely. Wires in other directions may differ: in our two tests on cubic metals, they gave up to 7% more in NiAl, and about twice as much in ReO₃.", "In our tests on 20 superconductors, λ in r²SCAN was typically 1.5 times the value inferred from experiment."], "structure": {"cell": {"a": 8.483}, "sites": [["Ti", "8c", 0.25, 0.25, 0.25], ["Ti", "24e", 0.2612, 0, 0], ["O", "4a", 0, 0, 0], ["N", "4b", 0.5, 0.5, 0.5], ["N", "24d", 0, 0.25, 0.25]], "relaxed_in": "r²SCAN", "starting_structure": "an ordered model of a disordered alloy, made by putting other elements into a structure from the Materials Project or the Crystallography Open Database and relaxing it with the learned potential PET-OMat"}, "values": {"resistivity_300K_microohm_cm": 32, "resistivity_rise_300K_percent_per_K": 0.45, "resistivity_77K_microohm_cm": 2.1, "resistivity_of_8nm_wire_along_best_of_three_axes_300K_microohm_cm": 39, "current_weighted_mean_free_path_300K_nm": 4.0, "drude_lifetime_300K_fs": 7.1, "electronic_thermal_conductivity_by_wiedemann_franz_300K_W_per_m_K": 23, "plasma_energy_eV": 4.6, "root_mean_square_fermi_speed_1e6_m_per_s": 0.45, "states_of_both_spins_at_fermi_level_per_eV_per_atom": 0.38, "electron_phonon_coupling_lambda": 0.66, "transport_electron_phonon_coupling": 0.73, "phonon_energy_below_which_half_of_the_transport_coupling_lies_meV": 31, "phonon_energy_below_which_half_of_the_resistivity_at_77K_lies_meV": 25}, "ground_state": {"method": "r²SCAN", "program": "dft", "energy_above_hull_meV_per_atom": 2, "magnetic_order": "none"}, "notes_on_the_results": {"notes": ["In μΩ cm, the resistivity is 1207 times the transport coupling, λ_tr, over the square of the plasma energy in eV, times 0.83 for how fully 300 K excites the phonons, and times 0.94 for the rest: the current favours the states that scatter least, and the bands change within kT of the Fermi level. The rise with temperature and the value at 77 K are by Ziman's formula, which at 77 K lay 10 to 80% above the full Boltzmann equation in our tests.", "The mean free path isn't scaled to the converged plasma energy, and its convergence with the mesh for the Fermi surface wasn't checked. With an eighth of the points on the mesh for the Fermi surface, the resistivity comes out 6% higher, and the wire's differs by 3%. That is usually mostly the coarser mesh's own error, and no error bar. The density of states on the mesh for the Fermi surface is 5% above the converged one, so λ is probably about as much too high. The figure that is given for the states at the Fermi level is the converged one, and not the mesh's. The phonons' own mesh wasn't refined."]}, "run_times": {"this_property": ["r²SCAN single point, 2 runs (16 atoms): 6 s (4×4×4 k-mesh) and 14 s (9×9×9 k-mesh) on 4 vCPUs (AMD EPYC).", "r²SCAN relaxation (16 atoms, 7×7×7 k-mesh, 5 steps): 8 s on 16 vCPUs (AMD EPYC).", "r²SCAN DFPT electron–phonon coupling with its ground state, Boltzmann resistivity and Eliashberg equations (16 atoms, 6×6×6 k-mesh, 2×2×2 q-mesh, 14×14×14 fine k- and q-mesh): 51 min on 60 vCPUs (Intel Xeon).", "Together these used 51 vCPU-hours."]}}